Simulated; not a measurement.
{"property": "adsorption energy", "adsorbate": "SiMe3(NMe2)", "adsorbate_name": "(dimethylamino)trimethylsilane", "adsorbate_formula": "C5H15NSi", "surface": "bare α-Al₂O₃(0001)", "series": ["Adsorption of trimethylsilyl compounds, Me3SiX, on bare α-Al₂O₃(0001), changing the group X", "Adsorption of SiMe3(NMe2) on bare oxides, changing the oxide", "Adsorption of SiMe3(NMe2) on bare Al₂O₃, changing its form and face", "Adsorption of SiMe3(NMe2) on α-Al₂O₃(0001), changing how the surface is ended"], "definition": "The energy of the slab with one adsorbate, less those of the relaxed clean slab and the free adsorbate, so that a negative one means binding. It has no zero-point, thermal or spin–orbit term.", "method": "Plane-wave PAW DFT, with a dipole correction and Gaussian smearing of 0.01 eV, extrapolated to none. r²SCAN+rVV10 relaxed the slabs at a cutoff of 570 eV with the Γ point. rev-vdW-DF2, RPBE-D3, HSE06-D3 and ωB97M-V are self-consistent single points on those structures, at 510 eV (570 for ωB97M-V). D3 is the dftd3 library's, with zero damping for RPBE and Becke–Johnson damping for HSE06. The free adsorbate is in a box, at Γ, relaxed from a conformer that the learned potential OrbMol chose. The DFT code's cutoffs are the middle of a smooth edge, and its single points have its search for lower electronic states. The slab's runs have no spin, and that with the adsorbate was tested for a magnetic state.", "slab": "The slab was cut from the bulk crystal, with 4 Al–O₃–Al layers, of which the lowest is held. Its back is bare and relaxed. Its cell has 56 Al and 84 O, and one adsorbate on one side, which is 0.73 per nm².", "search": "The learned potential PET-MAD with D3 and another learned potential proposed poses from 240 starts and 48 further moves. DFT took a few steps in 8 trials, and went on to relax 3. The search was for the whole molecule, and didn't look for its reactions, whose products may lie much lower. Starts were put in contact, so a barrier may lie between the gas and a structure here.", "known_errors": "Against 25 measured energies of small molecules on bare MgO, TiO₂ and ZnO, r²SCAN+rVV10 passed our check. It missed them by 0.12 eV on average (20% of their mean), always binding too strongly, and changes between like cases by 0.08 eV (23%). The other methods' errors in the energies were 9% in rev-vdW-DF2, 17% in RPBE-D3, 24% in HSE06-D3 and 19% in ωB97M-V. None of those adsorbates had Si, so this case counts as unchecked. In 76 adsorptions of molecules on silicon and, less often, its oxide and nitride, mostly weak ones, the mean differences from our values corrected to CCSD(T) were 8% (0.05 eV) for r²SCAN+rVV10, 10% for rev-vdW-DF2, 12% for ωB97M-V, 15% for RPBE-D3 and 17% for HSE06-D3. In 70 random cases, two searches that were at least as thorough as this one differed by over 0.05 eV in five (by up to 1.2 eV, or about 50%), and in a sixth only one of them found a minimum with the molecule whole. So a lower structure is missed in a few per cent or more. In 25 cases, 1.3 to 2 times the area moved the energy by 0.02 eV on average (1%), and 0.19 at most. In 27 cases on nine crystalline faces, a slab half as thick again moved it by 0.01 eV on average (1%) and 0.08 at most, but on rutile TiO₂(110) the thickness moved it by up to 0.3 eV (12%).", "adsorption_energy_eV": {"r²SCAN+rVV10": -2.36, "rev-vdW-DF2": -2.15, "RPBE-D3": -2.26, "HSE06-D3": -2.55, "ωB97M-V": -2.45}, "agreement": "The 5 functionals agree on the sign. They span 0.40 eV, or 17% of r²SCAN+rVV10's value.", "log10_of_the_desorption_rate_per_s": {"about": "Only an estimate, which takes the binding energy for the barrier. Its prefactor of 1e16 per second is assumed, and could be off by two or three powers of ten. Each 0.1 eV of error in the energy is about another, and r²SCAN+rVV10 mostly binds too strongly, so the true rate is probably higher, and may lie outside the range. A reaction may come first.", "150 °C": {"r²SCAN+rVV10": -12, "range_over_the_functionals": [-14, -10]}, "300 °C": {"r²SCAN+rVV10": -5, "range_over_the_functionals": [-6, -3]}}, "in_r²SCAN+rVV10": {"geometry": {"about": "A bond here is a distance within 0.4 Å of the sum of two covalent radii, or 0.3 Å with H.", "binding": "Its N is bonded to 1 Al of the surface.", "bonds_to_the_surface": {"adsorbate N (which had bonds to 2 C and 1 Si) to surface Al (which had bonds to 3 O)": {"ang": [1.99], "bond_index_ICOBI": [0.44]}}, "height_of_its_lowest_N_over_the_outermost_Al_and_O_ang": 2.46, "its_most_changed_bonds_free_and_adsorbed_ang": {"Si–N": [[1.735, 1.829]], "C–N": [[1.449, 1.494], [1.449, 1.493]], "Si–C": [[1.869, 1.853], [1.869, 1.855], [1.877, 1.871]]}, "angles_free_and_adsorbed_deg": {"at its bonded N": [[111.6, 120.0, 120.1], [108.3, 110.3, 110.5]]}, "largest_move_in_the_slab_but_for_H_ang": {"Al": 0.38}, "shortest_distance_to_its_periodic_images_ang": 6.93}, "parts_of_the_energy_eV": {"straining_the_slab": 0.45, "straining_the_adsorbate": 0.23, "joining_the_two_in_those_shapes": -3.04}, "rVV10's_term_within_the_whole_eV": -0.53, "bader_charges_e": {"net_on_the_adsorbate's_atoms": 0.01, "at_its_closest_bonds_before_and_after": {"adsorbate N (which had bonds to 2 C and 1 Si)": [-1.51, -1.58], "surface Al (which had bonds to 3 O)": [2.55, 2.56]}}, "dipole_of_the_free_adsorbate_debye": 0.21, "shift_of_the_vacuum_level_on_adsorption_eV": -0.67, "other_relaxed_structures": [{"binding": "Its N is bonded to 1 Al of the surface.", "closest_bonds": ["adsorbate N (which had bonds to 2 C and 1 Si) to surface Al (which had bonds to 3 O), 2.00 Å"], "energy_from_the_same_zero_eV": -2.29}], "structure": {"about": "In Å, from the slab's nearest atom, with z along the outward normal.", "cell_ang": [[12.576, 0.0, 0.0], [-6.288, 10.891, 0.0], [0.0, 0.0, 28.0]], "adsorbate": ["Si 0.24 -1.33 2.96", "C -1.13 -2.53 2.58", "H -1.14 -2.81 1.53", "H -0.97 -3.44 3.17", "H -2.11 -2.13 2.85", "C 1.91 -2.00 2.55", "H 2.05 -2.97 3.04", "H 2.71 -1.35 2.90", "H 2.03 -2.15 1.47", "C 0.16 -0.87 4.77", "H 0.93 -0.15 5.06", "H 0.34 -1.77 5.36", "H -0.81 -0.47 5.08", "C -1.37 0.78 2.29", "N -0.03 0.18 1.98", "C 1.01 1.20 2.29", "H -2.16 0.10 1.96", "H -1.48 1.71 1.73", "H -1.46 0.99 3.36", "H 2.00 0.80 2.05", "H 0.97 1.48 3.35", "H 0.85 2.08 1.67"], "nearest_atoms_of_the_slab": ["Al 0.00 0.00 0.00", "O 3.19 -2.62 -0.52", "O -2.01 -3.69 -0.52", "O -0.26 1.62 -0.54", "O 0.62 -3.00 -0.50", "O 1.54 -0.58 -0.53", "O 2.29 2.04 -0.51", "O -1.27 -1.04 -0.53", "O -2.92 0.97 -0.51", "Al -0.89 -2.56 -1.39", "O 0.68 4.07 -0.51", "O -2.19 3.58 -0.51", "Al -3.59 -3.11 -0.42", "Al 1.78 -2.05 -1.66", "Al -1.77 2.05 -1.38", "Al 4.49 -1.55 -0.42", "Al 0.90 -4.67 -0.45", "Al 0.89 2.57 -1.66", "O -3.86 -1.45 -0.51", "O 4.20 0.11 -0.51", "Al 2.66 0.51 -1.38", "Al 3.60 3.12 -0.45", "O -0.41 -5.73 -0.51", "Al -4.50 1.56 -0.45", "Al -2.67 -0.51 -1.65", "O 2.48 -5.26 -0.51", "Al -0.90 4.67 -0.44", "Al 3.59 -4.14 -1.38"]}}, "orbital_levels_from_the_vacuum_eV": {"about": "A thin slab's edges differ from a thick crystal's, and may be those of either face. An empty level within 1.2 eV of the vacuum is left out.", "r²SCAN+rVV10": {"clean_slab_over_the_whole_zone": {"highest_filled": -6.63, "lowest_empty": -1.29}, "free_adsorbate": {"highest_filled": -4.97}, "with_the_adsorbate_on_the_mesh": {"highest_filled": -5.88, "shares_of_those_on_the_adsorbate": [0.01]}}, "HSE06": {"clean_slab_over_the_whole_zone": {"highest_filled": -7.37}, "free_adsorbate": {"highest_filled": -5.67}, "with_the_adsorbate_on_the_mesh": {"highest_filled": -6.65, "shares_of_those_on_the_adsorbate": [0.01]}}}, "runs_below": "They are those on the slab with its adsorbate, and any that ran out of memory. The references' had like inputs, and are left out with their warnings. The first steps were stopped after six on purpose, which the DFT code can call a failure.", "run_times": ["relaxations with a learned potential, and not DFT (162 atoms): 39 s on one shared H100.", "search for poses with the learned potential PET-MAD-S 1.6.0 and D3 (162 atoms): 2,339 s on 16 vCPUs (AMD EPYC).", "r²SCAN+rVV10 first steps from several poses in the DFT code, 2 runs (162 atoms): 411 to 461 s each on 8 vCPUs (AMD EPYC).", "r²SCAN+rVV10 relaxation, 3 runs (162 atoms): 28 to 199 s each on 8 vCPUs (AMD EPYC).", "r²SCAN+rVV10 single point, 2 runs (162 atoms): 148 to 239 s each on 8 vCPUs (AMD EPYC).", "rev-vdW-DF2 and RPBE single points (162 atoms): 48 s on 8 vCPUs (AMD EPYC).", "HSE06 single point (162 atoms): 20 s on one H200.", "ωB97M-V single point (162 atoms): 21 s on one H200."]}